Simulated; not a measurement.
{"series": "Responses to fields and strains: ZrO2 with 2 X on cation sites, 1 Ce on cation sites and 1 anion vacancy, in a cell of 32 formula units, stress-free", "what_changes": "the element X", "about": "These values are gathered from the members' own records, and the series may have further members that aren't given here. A pair of members is compared in the methods that have both. The methods disagree on it if two put it in opposite orders, each by more than any stated margin, and it's otherwise too close to tell if one is within that margin. Signs are counted likewise. A percentage is null where the mean size is within the margin. Agreement between methods doesn't show that they're right.", "quantities": [{"quantity": "the polar phase's mean static permittivity", "methods_and_checks": ["DFT, for one domain at 0 K, from structures that the learned potential PET-MAD proposed. Each functional has its own relaxations. Against measurements, the static permittivity of stress-free cells in r²SCAN+rVV10 had errors of −31 to +145% (8 values) in HfO2 and its alloys and −11 to +27% (6 values) in ZrO2 and its alloys."], "members": [{"member": "Al", "r²SCAN+rVV10": 27.0, "r²SCAN": 27.7, "PBEsol": 28.2, "LDA": 27.1, "HSE06": 26.6}, {"member": "Y", "r²SCAN+rVV10": 26.0, "r²SCAN": 26.8, "PBEsol": 27.5, "LDA": 26.1, "HSE06": 25.8}, {"member": "La", "r²SCAN+rVV10": 27.2, "r²SCAN": 28.1, "PBEsol": 28.7, "LDA": 27.2, "HSE06": 27.0}, {"member": "Gd", "r²SCAN+rVV10": 26.3, "r²SCAN": 27.1, "PBEsol": 27.8, "LDA": 26.4, "HSE06": 26.1}], "agreement": {"margin": 0.3, "all methods": {"on_each_member's_sign": {"agree": 4, "disagree": 0}, "on_each_pair's_order": {"agree": 4, "disagree": 0, "too_close_to_tell": 2}}, "r²SCAN against r²SCAN+rVV10": {"on_each_member's_sign": {"agree": 4, "disagree": 0}, "on_each_pair's_order": {"agree": 4, "disagree": 0, "too_close_to_tell": 2}, "mean_difference": 0.8, "mean_absolute_difference_as_percent_of_the_mean_size": 3.0, "mean_absolute_difference_in_changes_between_members_as_percent_of_their_mean_size": 14.0}, "PBEsol against r²SCAN+rVV10": {"on_each_member's_sign": {"agree": 4, "disagree": 0}, "on_each_pair's_order": {"agree": 4, "disagree": 0, "too_close_to_tell": 2}, "mean_difference": 1.42, "mean_absolute_difference_as_percent_of_the_mean_size": 5.4, "mean_absolute_difference_in_changes_between_members_as_percent_of_their_mean_size": 20.9}, "LDA against r²SCAN+rVV10": {"on_each_member's_sign": {"agree": 4, "disagree": 0}, "on_each_pair's_order": {"agree": 4, "disagree": 0, "too_close_to_tell": 2}, "mean_difference": 0.075, "mean_absolute_difference_as_percent_of_the_mean_size": 0.3, "mean_absolute_difference_in_changes_between_members_as_percent_of_their_mean_size": 7.0}, "HSE06 against r²SCAN+rVV10": {"on_each_member's_sign": {"agree": 4, "disagree": 0}, "on_each_pair's_order": {"agree": 4, "disagree": 0, "too_close_to_tell": 2}, "mean_difference": -0.25, "mean_absolute_difference_as_percent_of_the_mean_size": 0.9, "mean_absolute_difference_in_changes_between_members_as_percent_of_their_mean_size": 14.0}}}, {"quantity": "the polar phase's e33, in C/m²", "methods_and_checks": ["DFT, for one domain at 0 K, from structures that the learned potential PET-MAD proposed. Each functional has its own relaxations. Signs are for an axis along the polarisation, as counted from the fluorite structure. This quantity wasn't checked against measurements in HfO2 or ZrO2."], "members": [{"member": "Al", "r²SCAN+rVV10": -1.8, "r²SCAN": -1.54, "PBEsol": -1.69, "LDA": -2.04, "HSE06": -1.39}, {"member": "Y", "r²SCAN+rVV10": -1.47, "r²SCAN": -1.28, "PBEsol": -1.34, "LDA": -1.54, "HSE06": -1.16}, {"member": "La", "r²SCAN+rVV10": -1.68, "r²SCAN": -1.46, "PBEsol": -1.5, "LDA": -1.71, "HSE06": -1.37}, {"member": "Gd", "r²SCAN+rVV10": -1.51, "r²SCAN": -1.32, "PBEsol": -1.37, "LDA": -1.56, "HSE06": -1.21}], "agreement": {"margin": 0.015, "all methods": {"on_each_member's_sign": {"agree": 4, "disagree": 0}, "on_each_pair's_order": {"agree": 6, "disagree": 0}}, "r²SCAN against r²SCAN+rVV10": {"on_each_member's_sign": {"agree": 4, "disagree": 0}, "on_each_pair's_order": {"agree": 6, "disagree": 0}, "mean_difference": 0.215, "mean_absolute_difference_as_percent_of_the_mean_size": 13.3, "mean_absolute_difference_in_changes_between_members_as_percent_of_their_mean_size": 20.7}, "PBEsol against r²SCAN+rVV10": {"on_each_member's_sign": {"agree": 4, "disagree": 0}, "on_each_pair's_order": {"agree": 6, "disagree": 0}, "mean_difference": 0.14, "mean_absolute_difference_as_percent_of_the_mean_size": 8.7, "mean_absolute_difference_in_changes_between_members_as_percent_of_their_mean_size": 19.0}, "LDA against r²SCAN+rVV10": {"on_each_member's_sign": {"agree": 4, "disagree": 0}, "on_each_pair's_order": {"agree": 6, "disagree": 0}, "mean_difference": -0.0975, "mean_absolute_difference_as_percent_of_the_mean_size": 6.0, "mean_absolute_difference_in_changes_between_members_as_percent_of_their_mean_size": 56.0}, "HSE06 against r²SCAN+rVV10": {"on_each_member's_sign": {"agree": 4, "disagree": 0}, "on_each_pair's_order": {"agree": 6, "disagree": 0}, "mean_difference": 0.333, "mean_absolute_difference_as_percent_of_the_mean_size": 20.6, "mean_absolute_difference_in_changes_between_members_as_percent_of_their_mean_size": 28.4}}}, {"quantity": "the polar phase's d33 with its plane clamped, in pm/V", "methods_and_checks": ["DFT, for one domain at 0 K, from structures that the learned potential PET-MAD proposed. Each functional has its own relaxations. Signs are for an axis along the polarisation, as counted from the fluorite structure. This quantity wasn't checked against measurements in HfO2 or ZrO2."], "members": [{"member": "Al", "r²SCAN+rVV10": -4.91, "r²SCAN": -4.12, "PBEsol": -4.74, "LDA": -5.57, "HSE06": -3.55}, {"member": "Y", "r²SCAN+rVV10": -4.03, "r²SCAN": -3.48, "PBEsol": -3.77, "LDA": -4.15, "HSE06": -3.02}, {"member": "La", "r²SCAN+rVV10": -4.83, "r²SCAN": -4.17, "PBEsol": -4.41, "LDA": -4.79, "HSE06": -3.76}, {"member": "Gd", "r²SCAN+rVV10": -4.17, "r²SCAN": -3.62, "PBEsol": -3.89, "LDA": -4.23, "HSE06": -3.17}], "agreement": {"margin": 0.05, "all methods": {"on_each_member's_sign": {"agree": 4, "disagree": 0}, "on_each_pair's_order": {"agree": 5, "disagree": 1}}, "r²SCAN against r²SCAN+rVV10": {"on_each_member's_sign": {"agree": 4, "disagree": 0}, "on_each_pair's_order": {"agree": 5, "disagree": 0, "too_close_to_tell": 1}, "mean_difference": 0.638, "mean_absolute_difference_as_percent_of_the_mean_size": 14.2, "mean_absolute_difference_in_changes_between_members_as_percent_of_their_mean_size": 25.2}, "PBEsol against r²SCAN+rVV10": {"on_each_member's_sign": {"agree": 4, "disagree": 0}, "on_each_pair's_order": {"agree": 6, "disagree": 0}, "mean_difference": 0.282, "mean_absolute_difference_as_percent_of_the_mean_size": 6.3, "mean_absolute_difference_in_changes_between_members_as_percent_of_their_mean_size": 23.3}, "LDA against r²SCAN+rVV10": {"on_each_member's_sign": {"agree": 4, "disagree": 0}, "on_each_pair's_order": {"agree": 6, "disagree": 0}, "mean_difference": -0.2, "mean_absolute_difference_as_percent_of_the_mean_size": 4.9, "mean_absolute_difference_in_changes_between_members_as_percent_of_their_mean_size": 65.5}, "HSE06 against r²SCAN+rVV10": {"on_each_member's_sign": {"agree": 4, "disagree": 0}, "on_each_pair's_order": {"agree": 5, "disagree": 1}, "mean_difference": 1.11, "mean_absolute_difference_as_percent_of_the_mean_size": 24.7, "mean_absolute_difference_in_changes_between_members_as_percent_of_their_mean_size": 34.5}}}, {"quantity": "the tetragonal phase's mean static permittivity", "methods_and_checks": ["DFT, for one domain at 0 K, from structures that the learned potential PET-MAD proposed. Each functional has its own relaxations. Against measurements, the static permittivity of stress-free cells in r²SCAN+rVV10 had errors of −31 to +145% (8 values) in HfO2 and its alloys and −11 to +27% (6 values) in ZrO2 and its alloys."], "members": [{"member": "Al", "note": "In r²SCAN+rVV10, r²SCAN, PBEsol and HSE06 the tetragonal cell has distorted with the cell's own period, and only 59 to 71% of the Hf and Zr that could have eight bonds keep them. That can halve its permittivity. The other methods are in a less distorted form.", "r²SCAN+rVV10": 36.4, "r²SCAN": 37.8, "PBEsol": 39.4, "LDA": 33.1, "HSE06": 35.9}, {"member": "Y", "r²SCAN+rVV10": 39.2, "r²SCAN": 43.8, "PBEsol": 42.1, "LDA": 35.3, "HSE06": 42.2}, {"member": "La", "note": "In r²SCAN and HSE06 the tetragonal cell has distorted with the cell's own period, and only 63 to 79% of the Hf and Zr that could have eight bonds keep them. That can halve its permittivity.", "r²SCAN+rVV10": 42.7, "r²SCAN": 47.2, "PBEsol": 45.1, "LDA": 38.1, "HSE06": 39.3}, {"member": "Gd", "r²SCAN+rVV10": 40.0, "r²SCAN": 45.0, "PBEsol": 43.1, "LDA": 36.0, "HSE06": 44.5}], "agreement": {"margin": 0.4, "all methods": {"on_each_member's_sign": {"agree": 4, "disagree": 0}, "on_each_pair's_order": {"agree": 4, "disagree": 2}}, "r²SCAN against r²SCAN+rVV10": {"on_each_member's_sign": {"agree": 4, "disagree": 0}, "on_each_pair's_order": {"agree": 6, "disagree": 0}, "mean_difference": 3.87, "mean_absolute_difference_as_percent_of_the_mean_size": 9.8, "mean_absolute_difference_in_changes_between_members_as_percent_of_their_mean_size": 55.3}, "PBEsol against r²SCAN+rVV10": {"on_each_member's_sign": {"agree": 4, "disagree": 0}, "on_each_pair's_order": {"agree": 6, "disagree": 0}, "mean_difference": 2.85, "mean_absolute_difference_as_percent_of_the_mean_size": 7.2, "mean_absolute_difference_in_changes_between_members_as_percent_of_their_mean_size": 11.2}, "LDA against r²SCAN+rVV10": {"on_each_member's_sign": {"agree": 4, "disagree": 0}, "on_each_pair's_order": {"agree": 6, "disagree": 0}, "mean_difference": -3.95, "mean_absolute_difference_as_percent_of_the_mean_size": 10.0, "mean_absolute_difference_in_changes_between_members_as_percent_of_their_mean_size": 20.3}, "HSE06 against r²SCAN+rVV10": {"on_each_member's_sign": {"agree": 4, "disagree": 0}, "on_each_pair's_order": {"agree": 4, "disagree": 2}, "mean_difference": 0.9, "mean_absolute_difference_as_percent_of_the_mean_size": 7.2, "mean_absolute_difference_in_changes_between_members_as_percent_of_their_mean_size": 138.1}}}, {"quantity": "the monoclinic phase's mean static permittivity", "methods_and_checks": ["DFT, for one domain at 0 K, from structures that the learned potential PET-MAD proposed. Each functional has its own relaxations. Against measurements, the static permittivity of stress-free cells in r²SCAN+rVV10 had errors of −31 to +145% (8 values) in HfO2 and its alloys and −11 to +27% (6 values) in ZrO2 and its alloys."], "members": [{"member": "Al", "r²SCAN+rVV10": 20.3, "r²SCAN": 20.7, "PBEsol": 21.3, "LDA": 20.1, "HSE06": 20.0}, {"member": "Y", "r²SCAN+rVV10": 20.2, "r²SCAN": 20.6, "PBEsol": 21.1, "LDA": 19.9, "HSE06": 19.8}, {"member": "La", "r²SCAN+rVV10": 21.3, "r²SCAN": 22.0, "PBEsol": 22.3, "LDA": 20.8, "HSE06": 21.2}, {"member": "Gd", "r²SCAN+rVV10": 20.5, "r²SCAN": 20.9, "PBEsol": 21.3, "LDA": 20.1, "HSE06": 20.1}], "agreement": {"margin": 0.2, "all methods": {"on_each_member's_sign": {"agree": 4, "disagree": 0}, "on_each_pair's_order": {"agree": 3, "disagree": 0, "too_close_to_tell": 3}}, "r²SCAN against r²SCAN+rVV10": {"on_each_member's_sign": {"agree": 4, "disagree": 0}, "on_each_pair's_order": {"agree": 4, "disagree": 0, "too_close_to_tell": 2}, "mean_difference": 0.475, "mean_absolute_difference_as_percent_of_the_mean_size": 2.3, "mean_absolute_difference_in_changes_between_members_as_percent_of_their_mean_size": 25.7}, "PBEsol against r²SCAN+rVV10": {"on_each_member's_sign": {"agree": 4, "disagree": 0}, "on_each_pair's_order": {"agree": 3, "disagree": 0, "too_close_to_tell": 3}, "mean_difference": 0.925, "mean_absolute_difference_as_percent_of_the_mean_size": 4.5, "mean_absolute_difference_in_changes_between_members_as_percent_of_their_mean_size": 20.0}, "LDA against r²SCAN+rVV10": {"on_each_member's_sign": {"agree": 4, "disagree": 0}, "on_each_pair's_order": {"agree": 3, "disagree": 0, "too_close_to_tell": 3}, "mean_difference": -0.35, "mean_absolute_difference_as_percent_of_the_mean_size": 1.7, "mean_absolute_difference_in_changes_between_members_as_percent_of_their_mean_size": 28.6}, "HSE06 against r²SCAN+rVV10": {"on_each_member's_sign": {"agree": 4, "disagree": 0}, "on_each_pair's_order": {"agree": 4, "disagree": 0, "too_close_to_tell": 2}, "mean_difference": -0.3, "mean_absolute_difference_as_percent_of_the_mean_size": 1.5, "mean_absolute_difference_in_changes_between_members_as_percent_of_their_mean_size": 28.6}}}]}